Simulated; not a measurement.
{"molecule": "HfO(OH)2", "what": "How dihydroxooxohafnium ionises, takes up an electron and breaks into ions, in the gas", "formula": "H2HfO3", "ligands": {"OH": "hydroxo"}, "about": "Each species is calculated as one molecule in vacuum, in its lowest form found. Molecules are chosen to fill series, and some have never been made.", "series": ["The ions of MO(OH)2, in the gas", "The ions of Hf(O)X2, in the gas", "The ions of HfO(OH)ₙ, in the gas", "Ions by the loss of O from MO(OH)2, in the gas", "Ions by the loss of O from Hf(O)X2, in the gas", "Ions by the loss of O from HfO(OH)ₙ, in the gas", "Ions by the loss of OH from MO(OH)2, in the gas", "Ions by the loss of X from Hf(O)X2, in the gas"], "method": {"program": "PySCF 2.15.1, with density fitting. Our own code converges most of its orbitals, by direct minimisation, moves the atoms, and does some of its sums in a faster order.", "structures": "Relaxed in ωB97X-D3(BJ) and def2-TZVP (def2-SVP on C and H past 12 atoms), with core potentials beyond Kr, and with diffuse s and p functions for an anion. Differences of its forces gave the harmonic vibrations. Hirshfeld's charges and spins rest on spherical, spin-restricted Hartree–Fock atoms in their ground configurations, with fractional fillings.", "search": "A neutral's shapes, conformers and spins were searched with the learned potential OrbMol-v2, and then with DFT. Each ion was relaxed in its likely spins, first in def2-SVP, from the neutral's structure, from forms that the potential proposed and, with up to 8 atoms, from stretched and bent ones. It's the lowest form that any start reached, even if its bonds changed. Other isomers weren't searched for, and may lie lower.", "energies": "Differences of single points on those structures, with all electrons and scalar relativity (X2C), in x2c-TZVPPall with diffuse s, p and d functions (on H, x2c-TZVPall with a diffuse s). Each electronic state is the lowest found in ωB97X-D3(BJ), and the other methods start from it. Open shells are unrestricted, and so is a singlet where that was found to lower it. The main method is ωB97M-V, whose VV10 term is added after convergence, and B2GP-PLYP is a double hybrid. Each species has the spin that is lowest in ωB97M-V, unless all three other functionals put another lower. PBE0, and r²SCAN more so, tend to spread a hole or an extra electron too widely, which makes such ions too stable. An anion counts only if it holds its electron, in ωB97M-V and at its own structure, since the energy of one that doesn't depends on the basis.", "CCSD(T)": "On BHandHLYP's determinant of the same state, in x2c-QZVPPall with diffuse s to f functions (on H, x2c-TZVPPall with diffuse s and p). The empty orbitals are cut to the natural ones with fillings over about 10⁻⁴, and MP2 adds the rest. The valence is correlated, with the outer core of groups 1 to 12 and the filled d shell of groups 13 and 14. It isn't extrapolated to a complete basis.", "shared_terms": "Every method's value includes the same spin–orbit shift, from two-component X2C with Boettger's screening, in a split-valence basis, with 30% exact and 70% non-collinear Slater exchange, whose spin part is scaled where a transition metal's spin would otherwise change. In tests that scaling itself lowered a state by up to 0.14 eV (2% of an ionisation energy), and which states had it isn't recorded. The shift can also miss much of a degenerate level's lowering, which matters most in small radicals of heavy metals. Adiabatic values and thresholds are for 0 K, with the same unscaled zero-point energies. Vertical ones have none. An affinity is positive where the anion lies below the neutral.", "neutrals_whose_search_was_refined_in_PBE0-D3(BJ)_in_dft": ["Hf(OH)2", "OH"]}, "checks_against_measurements": ["On 24 measured vertical ionisation energies of transition metals' compounds (d⁰ and d¹⁰ halides and oxides, metallocenes and two carbonyls), ωB97M-V is off by a mean of 0.22 eV (2.3%), which passes the limit of 5% that was set beforehand, as do its trends. It had no case like this one, so this counts as unchecked.", "On 23 measured adiabatic ionisation energies of transition metals' compounds (small oxides, carbonyls, Cp compounds and three monofluorides), ωB97M-V is off by a mean of 0.22 eV (2.9%), which passes the limit of 5% that was set beforehand, as do its trends. It had no case like this one, so this counts as unchecked.", "On 36 measured adiabatic electron affinities of transition metals' compounds (mostly oxides and carbonyls, with only two halides), ωB97M-V is off by a mean of 0.20 eV (9.8%), which passes the limit of 12% that was set beforehand, as do its trends. It had no case like this one, so this counts as unchecked.", "On 14 measured vertical detachment energies (two thirds of them of metal halides' closed-shell anions), ωB97M-V is off by a mean of 0.13 eV (2.7%), but that is too few to judge. It gave no value for 1 more. Its mean signed error is -2.0%, and its largest is 0.22 eV. Its differences between related molecules are 17% off, and 5 of the 5 that are clearly not zero have the right sign. The other methods' mean errors are PBE0-D3(BJ) 11.1% on 14, r²SCAN-D4 15.0% on 14, B2GP-PLYP-D3(BJ) 5.4% on 14, CCSD(T) 1.2% on 14.", "On 16 measured thresholds of dissociative ionisation (of halomethanes, three hydrides and three carbonyls), ωB97M-V is off by a mean of 0.25 eV (2.1%), which passes the limit of 3% that was set beforehand, as do its trends. It had no case like this one, so this counts as unchecked.", "Vertical affinities and the other thresholds have no check of their own."], "check_of_the_search": "120 of these molecules, of up to 25 atoms, were drawn at random and calculated again from other starts, with twice the search. Of 63 main-group ones, 59 kept their ionisation energies and adiabatic affinity within 0.05 eV (about 0.5% of an ionisation energy), and in 1 a value changed by over 0.2 eV or only one search found the ion. Of 57 with a transition metal, 54 kept their ionisation energies and adiabatic affinity within 0.05 eV (about 0.5% of an ionisation energy), and in none a value changed by over 0.2 eV or only one search found the ion.", "check_in_a_second_code": "Psi4 1.11 repeated ωB97M-V's single points for 56 small molecules drawn at random, from its own first guess and with no search for the electronic state. Of 99 adiabatic ionisation energies and affinities, 88 agree within 0.02 eV (about 0.2% of an ionisation energy, or 1% of an affinity), and 9 differ by over 0.1 eV. In 8 of those Psi4's total energies are the higher, as they would be if it stopped in a higher state. The median difference is 0.3 meV. ", "ionisation": {"vertical_ionisation_energy": {"eV": {"ωB97M-V": 10.17, "PBE0-D3(BJ)": 10.09, "r²SCAN-D4": 10.07, "B2GP-PLYP-D3(BJ)": 10.38, "CCSD(T)": 10.41}, "agreement": "They agree on its sign, and span 0.34 eV (3% of ωB97M-V's).", "of_which_eV": {"spin–orbit": -0.01}}, "adiabatic_ionisation_energy": {"eV": {"ωB97M-V": 9.09, "PBE0-D3(BJ)": 9.01, "r²SCAN-D4": 9.03, "B2GP-PLYP-D3(BJ)": 9.27, "CCSD(T)": 9.27}, "agreement": "They agree on its sign, and span 0.26 eV (3% of ωB97M-V's).", "of_which_eV": {"zero-point": 0.0, "spin–orbit": -0.02}}, "the_ion's_relaxation_from_the_neutral's_structure_in_ωB97M-V_eV": -1.07, "the_orbital_that_is_emptied_in_ωB97M-V": {"percent_on": {"O 2p": 84, "Hf 5d": 12}, "rms_radius_Å": 1.1, "without_that_electron_it_is_a": "doublet"}}, "attachment": {"vertical_electron_affinity": {"eV": {"ωB97M-V": 1.16, "PBE0-D3(BJ)": 1.29, "r²SCAN-D4": 1.31, "B2GP-PLYP-D3(BJ)": 1.22, "CCSD(T)": 1.25}, "agreement": "They agree on its sign, and span 0.15 eV (13% of ωB97M-V's).", "of_which_eV": {"spin–orbit": 0.0}}, "adiabatic_electron_affinity": {"eV": {"ωB97M-V": 1.27, "PBE0-D3(BJ)": 1.4, "r²SCAN-D4": 1.43, "B2GP-PLYP-D3(BJ)": 1.36, "CCSD(T)": 1.42}, "agreement": "They agree on its sign, and span 0.16 eV (13% of ωB97M-V's).", "of_which_eV": {"zero-point": 0.02, "spin–orbit": -0.01}}, "anion's_vertical_detachment_energy": {"eV": {"ωB97M-V": 1.44, "PBE0-D3(BJ)": 1.53, "r²SCAN-D4": 1.53, "B2GP-PLYP-D3(BJ)": 1.46, "CCSD(T)": 1.51}, "agreement": "They agree on its sign, and span 0.09 eV (6% of ωB97M-V's).", "of_which_eV": {"spin–orbit": 0.0}}, "the_ion's_relaxation_from_the_neutral's_structure_in_ωB97M-V_eV": -0.1, "the_extra_electron's_orbital_in_the_relaxed_anion_in_ωB97M-V": {"percent_on": {"Hf 6s": 47, "Hf 5d": 27, "beyond the free atoms' filled and partly filled shells": 22}, "rms_radius_Å": 2.1, "without_that_electron_it_is_a": "singlet"}}, "breaking": {"a_threshold_is": "The least energy that an electron has to bring, for two parts at rest in their lowest forms. An ion can appear later than that, since no barrier or rate of breaking is calculated, and attachment happens only at the molecule's resonances, which aren't calculated either. A negative threshold means that the step gives out energy. To break a bond into neutrals or an ion pair, an electron usually has to excite the molecule first, which can take several eV more than the energy given. Only the breaks that are listed were calculated, and another, such as one within a ligand or the loss of H2 or HX, may need less.", "breaks": [{"parts": [{"species": "Hf(OH)2", "name": "dihydroxohafnium", "spins": {"Hf(OH)2": "singlet", "Hf(OH)2⁺": "doublet", "Hf(OH)2⁻": "doublet"}, "in_ωB97M-V_eV": {"adiabatic ionisation energy": 6.66, "adiabatic electron affinity": 0.1}}, {"species": "O", "name": "oxygen atom", "spins": {"O": "triplet", "O⁺": "quartet", "O⁻": "doublet"}, "in_ωB97M-V_eV": {"adiabatic ionisation energy": 13.79, "adiabatic electron affinity": 1.47}}], "thresholds": [{"bond dissociation energy at 0 K": "HfO(OH)2 → Hf(OH)2 + O", "eV": {"ωB97M-V": 6.78, "PBE0-D3(BJ)": 6.9, "r²SCAN-D4": 7.42, "B2GP-PLYP-D3(BJ)": 6.94, "CCSD(T)": 6.8}, "agreement": "They agree on its sign, and span 0.64 eV (9% of ωB97M-V's).", "of_which_eV": {"zero-point": -0.08, "spin–orbit": 0.06}}, {"dissociative ionisation": "e⁻ + HfO(OH)2 → Hf(OH)2⁺ + O + 2 e⁻", "eV": {"ωB97M-V": 13.44, "PBE0-D3(BJ)": 13.27, "r²SCAN-D4": 13.53, "B2GP-PLYP-D3(BJ)": 13.49, "CCSD(T)": 13.53}, "agreement": "They agree on its sign, and span 0.26 eV (2% of ωB97M-V's).", "of_which_eV": {"zero-point": -0.06, "spin–orbit": 0.02}, "dissociation_energy_of_HfO(OH)2⁺_into_these_in_ωB97M-V_eV": 4.35}, {"dissociative ionisation": "e⁻ + HfO(OH)2 → Hf(OH)2 + O⁺ + 2 e⁻", "eV": {"ωB97M-V": 20.57, "PBE0-D3(BJ)": 20.73, "r²SCAN-D4": 21.11, "B2GP-PLYP-D3(BJ)": 20.59, "CCSD(T)": 20.3}, "agreement": "They agree on its sign, and span 0.81 eV (4% of ωB97M-V's).", "of_which_eV": {"zero-point": -0.08, "spin–orbit": 0.06}, "dissociation_energy_of_HfO(OH)2⁺_into_these_in_ωB97M-V_eV": 11.47}, {"dissociative attachment": "e⁻ + HfO(OH)2 → Hf(OH)2⁻ + O", "eV": {"ωB97M-V": 6.68, "PBE0-D3(BJ)": 6.65, "r²SCAN-D4": 6.94, "B2GP-PLYP-D3(BJ)": 6.8, "CCSD(T)": 6.64}, "agreement": "They agree on its sign, and span 0.30 eV (4% of ωB97M-V's).", "of_which_eV": {"zero-point": -0.14, "spin–orbit": -0.02}, "dissociation_energy_of_HfO(OH)2⁻_into_these_in_ωB97M-V_eV": 7.95}, {"dissociative attachment": "e⁻ + HfO(OH)2 → Hf(OH)2 + O⁻", "eV": {"ωB97M-V": 5.31, "PBE0-D3(BJ)": 5.54, "r²SCAN-D4": 5.93, "B2GP-PLYP-D3(BJ)": 5.57, "CCSD(T)": 5.4}, "agreement": "They agree on its sign, and span 0.62 eV (12% of ωB97M-V's).", "of_which_eV": {"zero-point": -0.08, "spin–orbit": 0.06}, "dissociation_energy_of_HfO(OH)2⁻_into_these_in_ωB97M-V_eV": 6.58}, {"ion pair": "e⁻ + HfO(OH)2 → Hf(OH)2⁺ + O⁻ + e⁻", "eV": {"ωB97M-V": 11.97, "PBE0-D3(BJ)": 11.91, "r²SCAN-D4": 12.04, "B2GP-PLYP-D3(BJ)": 12.12, "CCSD(T)": 12.13}, "agreement": "They agree on its sign, and span 0.22 eV (2% of ωB97M-V's).", "of_which_eV": {"zero-point": -0.06, "spin–orbit": 0.02}}]}, {"parts": [{"species": "HfO(OH)", "name": "hydroxooxohafnium", "spins": {"HfO(OH)": "doublet", "HfO(OH)⁺": "singlet", "HfO(OH)⁻": "singlet"}, "in_ωB97M-V_eV": {"adiabatic ionisation energy": 7.22, "adiabatic electron affinity": 1.6}}, {"species": "OH", "name": "hydroxyl radical", "spins": {"OH": "doublet", "OH⁺": "triplet", "OH⁻": "singlet"}, "in_ωB97M-V_eV": {"adiabatic ionisation energy": 12.98, "adiabatic electron affinity": 1.7}}], "thresholds": [{"bond dissociation energy at 0 K": "HfO(OH)2 → HfO(OH) + OH", "eV": {"ωB97M-V": 5.23, "PBE0-D3(BJ)": 4.96, "r²SCAN-D4": 5.03, "B2GP-PLYP-D3(BJ)": 5.13, "CCSD(T)": 5.17}, "agreement": "They agree on its sign, and span 0.27 eV (5% of ωB97M-V's).", "of_which_eV": {"zero-point": -0.12, "spin–orbit": 0.03}}, {"dissociative ionisation": "e⁻ + HfO(OH)2 → HfO(OH)⁺ + OH + 2 e⁻", "eV": {"ωB97M-V": 12.45, "PBE0-D3(BJ)": 12.27, "r²SCAN-D4": 12.34, "B2GP-PLYP-D3(BJ)": 12.39, "CCSD(T)": 12.41}, "agreement": "They agree on its sign, and span 0.18 eV (1% of ωB97M-V's).", "of_which_eV": {"zero-point": -0.1, "spin–orbit": 0.01}, "dissociation_energy_of_HfO(OH)2⁺_into_these_in_ωB97M-V_eV": 3.35}, {"dissociative ionisation": "e⁻ + HfO(OH)2 → HfO(OH) + OH⁺ + 2 e⁻", "eV": {"ωB97M-V": 18.2, "PBE0-D3(BJ)": 17.92, "r²SCAN-D4": 18.02, "B2GP-PLYP-D3(BJ)": 18.06, "CCSD(T)": 18.1}, "agreement": "They agree on its sign, and span 0.28 eV (2% of ωB97M-V's).", "of_which_eV": {"zero-point": -0.16, "spin–orbit": 0.03}, "dissociation_energy_of_HfO(OH)2⁺_into_these_in_ωB97M-V_eV": 9.11}, {"dissociative attachment": "e⁻ + HfO(OH)2 → HfO(OH)⁻ + OH", "eV": {"ωB97M-V": 3.63, "PBE0-D3(BJ)": 3.55, "r²SCAN-D4": 3.74, "B2GP-PLYP-D3(BJ)": 3.61, "CCSD(T)": 3.43}, "agreement": "They agree on its sign, and span 0.31 eV (9% of ωB97M-V's).", "of_which_eV": {"zero-point": -0.14, "spin–orbit": 0.04}, "dissociation_energy_of_HfO(OH)2⁻_into_these_in_ωB97M-V_eV": 4.9}, {"dissociative attachment": "e⁻ + HfO(OH)2 → HfO(OH) + OH⁻", "eV": {"ωB97M-V": 3.52, "PBE0-D3(BJ)": 3.39, "r²SCAN-D4": 3.42, "B2GP-PLYP-D3(BJ)": 3.39, "CCSD(T)": 3.4}, "agreement": "They agree on its sign, and span 0.13 eV (4% of ωB97M-V's).", "of_which_eV": {"zero-point": -0.12, "spin–orbit": 0.03}, "dissociation_energy_of_HfO(OH)2⁻_into_these_in_ωB97M-V_eV": 4.8}, {"ion pair": "e⁻ + HfO(OH)2 → HfO(OH)⁺ + OH⁻ + e⁻", "eV": {"ωB97M-V": 10.74, "PBE0-D3(BJ)": 10.7, "r²SCAN-D4": 10.73, "B2GP-PLYP-D3(BJ)": 10.65, "CCSD(T)": 10.63}, "agreement": "They agree on its sign, and span 0.11 eV (1% of ωB97M-V's).", "of_which_eV": {"zero-point": -0.1, "spin–orbit": 0.01}}]}], "notes": ["In ωB97M-V the lowest dissociative ionisation here is e⁻ + HfO(OH)2 → HfO(OH)⁺ + OH + 2 e⁻, at 12.45 eV. It's the lowest in the other methods too.", "In ωB97M-V the lowest dissociative attachment here is e⁻ + HfO(OH)2 → HfO(OH) + OH⁻, at 3.52 eV. It's the lowest in the other methods too."]}, "structures": [{"species": "HfO(OH)2", "spin": "singlet", "starts_relaxed": {"by the learned potential": 32, "by DFT": 5}, "in_ωB97X-D3(BJ)": {"parts": [{"part": "Hf", "count": 1, "Hirshfeld_charge_e": 1.01}, {"part": "O", "count": 1, "distances_Å": {"Hf–O": 1.767}, "Hirshfeld_charge_e": -0.54}, {"part": "OH", "count": 2, "distances_Å": {"Hf–O": 1.971}, "Hirshfeld_charge_e": -0.23}], "angles_degrees": {"O–Hf–O": [115, 118]}, "zero_point_energy_eV": 0.77, "harmonic_wavenumbers_cm⁻¹": "88 170 193 386 403 484 503 653 654 932 3974 3976", "atoms_Å": "Hf 0.000 0.000 0.000; O 0.902 0.969 1.171; O -0.390 -1.842 0.583; H -0.223 -2.427 1.319; O 0.519 0.277 -1.881; H 1.145 0.770 -2.408"}}, {"species": "HfO(OH)2⁺", "spin": "doublet", "⟨S²⟩_in_ωB97M-V": 0.76, "starts_relaxed": {"by the learned potential": 26, "by DFT": 7}, "in_ωB97X-D3(BJ)": {"parts": [{"part": "Hf", "count": 1, "Hirshfeld_charge_e": 1.33, "Hirshfeld_spin": 0.04}, {"part": "O", "count": 1, "distances_Å": {"Hf–O": 1.953}, "Hirshfeld_charge_e": -0.17, "Hirshfeld_spin": 0.93}, {"part": "OH", "count": 2, "distances_Å": {"Hf–O": 1.867}, "Hirshfeld_charge_e": -0.08, "Hirshfeld_spin": 0.02}], "angles_degrees": {"O–Hf–O": [108, 118]}, "zero_point_energy_eV": 0.766, "harmonic_wavenumbers_cm⁻¹": "115 163 166 369 448 500 530 678 774 803 3904 3911", "atoms_Å": "Hf 0.000 0.000 0.000; O 1.312 0.844 1.175; O -0.224 -1.762 0.574; H -0.205 -2.713 0.709; O 0.531 0.293 -1.766; H 0.883 0.251 -2.658"}}, {"species": "HfO(OH)2⁻", "spin": "doublet", "⟨S²⟩_in_ωB97M-V": 0.75, "starts_relaxed": {"by the learned potential": 26, "by DFT": 7}, "in_ωB97X-D3(BJ)": {"parts": [{"part": "Hf", "count": 1, "Hirshfeld_charge_e": 0.26, "Hirshfeld_spin": 0.96}, {"part": "O", "count": 1, "distances_Å": {"Hf–O": 1.799}, "Hirshfeld_charge_e": -0.63, "Hirshfeld_spin": 0.0}, {"part": "OH", "count": 2, "distances_Å": {"Hf–O": 2.024}, "Hirshfeld_charge_e": -0.32, "Hirshfeld_spin": 0.02}], "angles_degrees": {"O–Hf–O": [111, 112]}, "zero_point_energy_eV": 0.747, "harmonic_wavenumbers_cm⁻¹": "132 162 193 343 360 486 492 565 569 860 3944 3947", "atoms_Å": "Hf 0.000 0.000 0.000; O 1.155 0.764 1.149; O -0.285 -1.949 0.464; H 0.101 -2.365 1.235; O 0.617 0.250 -1.911; H 1.384 0.769 -2.154"}}], "run_times": ["search over shapes, conformers and spins, with the learned potential OrbMol-v2, 2 runs (4 to 6 atoms): 20 to 39 s each on 4 vCPUs (AMD EPYC, Intel Xeon).", "ωB97X-D3(BJ) relaxations of a neutral species, with its vibrations, and its single points in four functionals and with spin–orbit coupling, and its ions at that structure, its Hartree–Fock orbitals and its dipole in small fields, in PySCF, 5 runs (1 to 6 atoms): 21 to 569 s each on 4 vCPUs (AMD EPYC, Intel Xeon).", "CCSD(T) in a quadruple-zeta basis, in PySCF, 12 runs (4 to 6 atoms): 66 to 788 s each on 8 vCPUs (AMD EPYC, Intel Xeon).", "search over the ions' shapes, conformers and spins, with the learned potential OrbMol-v2, 3 runs (4 to 6 atoms): 26 to 43 s each on 4 vCPUs (AMD EPYC, Intel Xeon).", "ωB97X-D3(BJ) relaxations of a cation, with its vibrations, and its single points in four functionals and with spin–orbit coupling, in PySCF, 5 runs (1 to 6 atoms): 7 to 606 s each on 4 vCPUs (AMD EPYC).", "ωB97X-D3(BJ) relaxations of an anion, with its vibrations, and its single points in four functionals and with spin–orbit coupling, in PySCF, 5 runs (1 to 6 atoms): 10 to 599 s each on 4 vCPUs (AMD EPYC).", "CCSD(T) in a quadruple-zeta basis, in PySCF, 6 runs (1 to 2 atoms): 5 to 10 s each on 4 vCPUs (AMD EPYC)."]}